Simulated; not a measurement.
{"material": "amorphous As₄₀Te₃₄Se₂₆", "nominal_atomic_percent": {"As": 40.0, "Se": 26.0, "Te": 34.0}, "how_its_cells_were_made": "A learned potential (a NEP) cooled 6 melts of about 100 atoms (starting temperature 1200 K) at 0.7 K/ps, under 0.3 GPa, and another, PET-MAD, annealed them. VASP, in r²SCAN+rVV10 without spin, then relaxed each glass's atoms and volume at 0 K. The melts were cooled under a load, which was chosen to bring six trial glasses near their measured densities. So fast a quench leaves more disorder than a real glass has, and the composition may really crystallise or unmix.", "cell": "Number 3 of 5. One cell's values scatter about the glass's.", "atoms_in_the_cell": {"As": 40, "Se": 26, "Te": 34}, "structure": {"method": "A learned potential's quench, last relaxed in r²SCAN+rVV10 by our DFT code.", "cubic_cell_side_angstrom": 14.693, "positions_angstrom": {"As": [[0.63, 11.37, 1.6], [3.04, 1.61, 1.45], [12.98, 8.96, 3.16], [8.06, 14.2, 3.59], [9.84, 3.87, 0.84], [4.25, 3.54, 9.63], [2.65, 12.17, 10.23], [13.9, 13.63, 8.99], [6.41, 5.66, 2.18], [1.94, 2.89, 5.15], [5.29, 6.28, 10.24], [13.11, 2.67, 11.18], [12.56, 5.39, 4.13], [10.62, 1.59, 7.15], [11.71, 9.88, 11.61], [1.81, 6.56, 12.02], [6.24, 12.16, 6.08], [9.52, 12.95, 5.18], [8.78, 2.05, 12.68], [11.5, 14.05, 4.2], [5.76, 0.86, 14.18], [0.17, 9.85, 8.32], [8.21, 7.42, 9.13], [1.8, 13.9, 4.15], [4.09, 13.03, 7.01], [0.09, 10.18, 13.3], [3.04, 10.89, 6.11], [2.98, 6.96, 9.83], [0.02, 0.49, 13.46], [1.07, 8.89, 11.45], [7.55, 12.12, 0.28], [9.38, 2.58, 5.19], [7.84, 7.4, 3.15], [12.34, 8.89, 5.56], [12.93, 5.7, 12.51], [0.17, 2.61, 3.37], [9.17, 11.69, 11.49], [5.13, 5.34, 12.57], [5.14, 4.61, 4.1], [6.31, 9.39, 2.94]], "Se": [[9.4, 9.31, 12.03], [4.95, 2.8, 0.74], [0.23, 0.29, 2.65], [3.43, 3.68, 11.95], [1.73, 3.57, 1.75], [4.87, 12.31, 9.15], [14.24, 6.85, 3.23], [1.91, 13.7, 13.83], [6.02, 12.89, 3.78], [6.43, 1.88, 12.13], [5.29, 9.94, 6.07], [9.82, 11.48, 14.55], [12.82, 3.43, 13.46], [0.09, 10.45, 3.75], [14.41, 12.24, 10.86], [14.03, 4.81, 10.52], [10.77, 6.15, 11.44], [12.6, 9.2, 13.74], [2.61, 9.77, 8.17], [7.36, 1.22, 5.14], [8.06, 3.9, 2.46], [3.66, 6.95, 13.54], [10.58, 1.43, 3.39], [8.81, 4.37, 13.43], [11.06, 6.92, 5.25], [1.22, 9.31, 0.53]], "Te": [[3.86, 1.25, 8.4], [8.04, 11.54, 9.02], [3.27, 10.23, 11.91], [8.18, 0.71, 8.94], [13.03, 2.02, 6.07], [6.24, 8.69, 10.41], [3.7, 6.69, 4.85], [2.39, 4.83, 8.41], [13.9, 4.67, 6.36], [11.37, 12.98, 8.68], [11.13, 6.13, 1.12], [12.33, 7.72, 10.16], [1.31, 1.43, 7.32], [8.23, 3.44, 9.48], [3.65, 1.13, 4.14], [0.79, 1.45, 11.2], [3.0, 12.28, 2.43], [11.31, 12.66, 1.77], [0.05, 8.07, 6.37], [12.74, 13.53, 12.77], [6.57, 4.36, 6.31], [8.35, 0.72, 0.22], [3.97, 8.19, 2.59], [9.81, 10.85, 3.68], [14.4, 12.03, 6.9], [10.79, 3.85, 8.45], [6.81, 12.32, 12.43], [6.26, 9.77, 0.31], [3.45, 14.1, 11.88], [7.49, 6.99, 6.64], [9.45, 9.46, 7.99], [11.55, 0.42, 0.28], [8.94, 7.84, 0.81], [10.36, 0.01, 10.62]]}}, "density": {"method": "The volume that VASP's r²SCAN+rVV10 gave after the learned potential's quench.", "known_error": "It was about 4% under the measured density in 32 chalcogenide glasses and films.", "g_per_cm3": 4.92}, "thermal_conductivity": {"method": "Calculated by the harmonic theory of Allen and Feldman, in r²SCAN+rVV10 without spin, by our plane-wave PAW DFT code. That relaxed the cell's atoms again at its volume, to 0.003 eV/Å, and found its force constants by perturbation theory, at 300 eV and Γ. They were interpolated to 4×4×4 wavevectors. The long-ranged forces of the Born charges are left out in this cell, where the filled and empty levels at that k-point, which may be a defect's, lie within 0.5 eV, and the levels there are smeared by 0.05 eV. A mode's diffusivity sums its couplings to the others by the heat flux, and we gave that sum's delta function a Gaussian's standard deviation of 0.34 meV, which is four spacings of the lower half of the modes. The modes have Bose–Einstein statistics, and the structure is frozen at every temperature. Anharmonicity, the long free paths of sound waves, any electrons' heat and a film's interfaces are left out.", "known_error": "It usually reads low, and it failed its check on changes. For about 35 chalcogenide glasses and films at room temperature, it gave a median of about 0.75 of the measured value, and 0.6 to 1.15 for eight in ten. Most bulk selenides read about 0.7, as did Ge₂Sb₂Te₅, the best-measured film, while one laboratory's films and two Te-rich glasses mostly read high. It followed the changes among bulk Ge–Ga–Se glasses, but among like tellurides it did worse than assuming none. Other temperatures are unchecked, and many such glasses soften or crystallise below 600 K.", "at_300_k_w_per_m_k": 0.118, "along_x_y_and_z_at_300_k_w_per_m_k": [0.12, 0.123, 0.113], "by_temperature_w_per_m_k": {"100 K": 0.111, "150 K": 0.115, "200 K": 0.117, "250 K": 0.118, "300 K": 0.118, "400 K": 0.119, "500 K": 0.119, "600 K": 0.119}}, "notes_on_the_results": {"remarks": ["One melt gave no relaxation. The relaxation stalled."]}, "run_times": ["r²SCAN+rVV10 relaxation, perturbation theory and Allen–Feldman sums in our DFT code (100 atoms): 1,157 s on 16 vCPUs (AMD EPYC)."]}